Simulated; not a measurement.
{"formula": "V2O(PO4)", "space_group": "I4_1/amd", "property": "orbital make-up of the electronic states", "method": {"name": "r²SCAN+U (U = 1 eV on V), with Löwdin's projections of the states", "program": "our DFT code", "known_error": "In our tests on eleven compounds of Cr to Ni, VASP's U, which acts on other orbitals than our DFT code's, gave the d states 1 to 9 points more of the valence edge, in one made the lowest empty state another band's, and moved the d states' centre up by up to 0.4 eV and the anion's p down by up to 0.6 in the five where those were compared, while another choice of orbitals often changes a share by 10 to 60% of itself."}, "notes": ["Our DFT code projects the states on free atoms' orbitals, made orthogonal by Löwdin's method, and our own script averages over energy, so counts and shares are approximate.", "A shell's centre is the mean energy of the middle 80% of its filled states, over all its element's atoms, and its marks are the means around their 10% and 90% points. Its count includes its share of the bonds, so a formally empty shell has one too.", "What a shell has below the lowest energy that is counted, as in the 2s bands of N, O and F, is left out, so its count can be short.", "Energies are from the Fermi level, and states are counted down to −12 eV. A shell may have gaps between its marks, so its centre is a mean and needn't be a level. Weight in a distant band can pull a mark far out, and the centre too.", "The U lowers the filled states of the shell that it acts on and raises the empty ones, so these figures depend on its size.", "Densities of states are of both spins, and are converged to about 5%, except beside narrow peaks and in dips. Those at the Fermi level are averaged over about 0.1 eV, so beside a steep edge they take in its tail.", "The rest of the states lies in shells that aren't named, such as most elements' outer s, or in no orbital, as between the atoms. Most metals' empty p shells aren't projected on, so their neighbours' counts and shares take in part of that weight.", "The remaining notes are on the crystal's structure and ground state.", "r²SCAN+U can choose the wrong magnetic order, or give one to a crystal that really has none."], "caution": "The crystal's structure or ground state is in some doubt; see the notes after the results.", "structure": {"origin_choice": 2, "cell": {"a": 5.402, "c": 12.373}, "sites": [["V", "8c", 0, 0, 0], ["P", "4b", 0, 0.25, 0.375], ["O", "4a", 0, 0.75, 0.125], ["O", "16h", 0, 0.0118, 0.3076]], "relaxed_in": "r²SCAN+U (U = 1 eV on V)", "starting_structure": "a calculated one from the Materials Project"}, "values": {"filled_shells": {"V 3d": {"electrons_per_atom": 3.3, "centre_eV": -2.2, "lower_mark_eV": -7.0, "upper_mark_eV": -0.5}, "P 3p": {"electrons_per_atom": 1.0, "centre_eV": -8.52, "lower_mark_eV": -9.4, "upper_mark_eV": -5.6}, "O 2p": {"electrons_per_atom": 5.1, "centre_eV": -5.88, "lower_mark_eV": -9.4, "upper_mark_eV": -3.8}}, "states_at_the_fermi_level_per_eV_per_atom": 0.059, "mean_states_per_eV_per_atom_in_ranges_from_the_fermi_level": {"−1.5 to 0 eV": 0.38, "−0.3 to 0 eV": 0.17, "0 to 0.3 eV": 0.094, "0 to 1.5 eV": 0.097}, "shares_at_the_fermi_level_percent": {"V 3d": 81, "O 2p": 17, "the rest": 2}, "states_at_the_fermi_level_per_eV_per_atom_of_its_element": {"V 3d": 0.19, "P 3p": 0.001, "O 2p": 0.016}}, "ground_state": {"method": "r²SCAN+U", "program": "our DFT code", "energy_above_hull_meV_per_atom": 0, "magnetic_order": "ferromagnetic"}, "notes_on_the_results": {"notes": ["Within 1.5 eV of the Fermi level the density of states, per eV and atom and averaged over about 0.1 eV, is highest (0.85) at −1.05 eV. It stays above half of that from −1.18 to −0.53 eV. Within 1.5 eV of the Fermi level it is lowest (0.038) at +1.25 eV.", "The remaining notes are on the crystal's structure and ground state.", "The electrons with a U may settle in several states, and this is the lowest that a search found in this cell.", "The crystal comes out as a metal with its U, which suits insulators: a U favours moments, and an order of charges or orbitals that would open a gap can be missed."]}, "run_times": {"this_property": ["Our DFT code, r²SCAN+U single point with density of states (16 atoms, 7×7×7 k-mesh, 13×13×13 k-mesh for the density of states, spin-polarised): 53 s on 16 vCPUs (AMD EPYC)."]}}